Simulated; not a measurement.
{"material": "BaGeO₃/KTaO₃ on SrTiO₃(001)", "family": "junctions of perovskite oxides", "design": {"substrate": "SrTiO3", "face": "001", "first": "BaGeO3", "second": "KTaO3"}, "method": "PAW at 520 eV. Each layer is relaxed in r²SCAN as a strained bulk crystal. Its band edges are those of a dielectric-dependent hybrid, which is PBE0 with its share of exact exchange set once to the inverse of the layer's electronic permittivity in r²SCAN. r²SCAN adds the shifts from a finer k-mesh and from spin–orbit coupling. The potentials at the atoms of an r²SCAN superlattice line up the two layers, whose middles are held while the interfaces relax, and the barriers are the mean of its two interfaces'.", "check_against_measurements": {"summary": "The barrier for holes was compared with five measured junctions (Schafranek et al., 2011; Treske et al., 2015; Baniecki et al., 2017; Kim et al., 2019; Hoffmann et al., 2026), which are too few for a verdict. Two of the five are photoemission values that their authors think 0.3 and 0.4 eV too small, and two more junctions were left out since laboratories disagree. Its mean error was 0.58 eV in a value, more than the measured values' mean size of 0.34 eV, and 0.43 eV in a change between two junctions, which beats predicting no change (0.73 eV) only through one of the five. Two barriers calculated as 1.1 eV were measured as 0.16 and 0.30 eV, and one calculated as −0.54 eV as 0.15 eV. HSE06, which hadn't been chosen beforehand, did better on the same five, with 0.37 eV in a value and 0.16 eV in a change. The barrier for electrons did worse than predicting no change, with a mean error of 1.2 eV on six junctions, whose values were derived from valence offsets and gaps, or from tunnelling fits that their authors call underestimates (Kim et al., 2017 and 2019; Cho et al., 2021). Alloys and the gaps are unchecked.", "properties": {"barrier for holes": {"bar": "missed, with too few cases, an error in a change of 0.43 eV, against a bar of 0.35 and 0.73 for predicting no change, and an error in a value of 0.58 eV, against a bar of 0.17", "least_change_taken_as_resolved": "0.75 eV"}}, "failed": {"barrier for electrons": "an error in a change of 0.83 eV, against a bar of 0.13 and 0.27 for predicting no change"}}, "no_result": "A layer has next to no gap in r²SCAN, so it has no permittivity to set the hybrid by.", "run_times": ["r²SCAN relaxation of a strained layer in the DFT code, 4 runs (20 atoms): 23 to 44 s each on 16 vCPUs (AMD EPYC, Intel Xeon).", "r²SCAN bands and permittivity of a strained layer in the DFT code, with no result: 12 s on 16 vCPUs (Intel Xeon).", "r²SCAN bands and permittivity of a strained layer in the DFT code (20 atoms): 101 s on 16 vCPUs (Intel Xeon).", "r²SCAN relaxation of the superlattice (120 atoms): 207 s on 16 vCPUs (AMD EPYC)."]}